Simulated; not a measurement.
{"formula": "RhPd2Cu5", "space_group": "I4/mmm", "property": "magnetic moments under pressure", "method": {"name": "r²SCAN, from cells of slightly less and more volume with the shape and atoms relaxed, at 0 K", "program": "dft", "known_error": "In our tests of r²SCAN on three strongly magnetic metals, the net moment's fall with pressure was within 12% of the measured one in two of them, but three times too small in YFe₂, and in 29 crystals whose d ln m/d ln V was 1 or more, another meta-GGA found no magnetic order in half, and typically differed by a factor of two in the rest."}, "caution": "The crystal's structure or ground state is in some doubt; see the notes after the results.", "structure": {"cell": {"a": 4.187, "c": 11.603}, "sites": [["Rh", "2a", 0, 0, 0], ["Pd", "4e", 0, 0, 0.25], ["Cu", "2b", 0, 0, 0.5], ["Cu", "8g", 0, 0.5, 0.1192]], "relaxed_in": "r²SCAN", "starting_structure": "a calculated one from the Alexandria database"}, "values": {"log_moment_slope_with_log_volume": 5.54, "hydrostatic_bulk_modulus_GPa": 178}, "ground_state": {"method": "r²SCAN", "program": "dft", "energy_above_hull_meV_per_atom": 61, "magnetic_order": "ferromagnetic", "kind_of_order_is_decided_in_this_method": false}, "notes_on_the_results": {"notes": ["With 2% less and more volume (steps of 0.02 in ln V), and the shape and atoms relaxed, in the same magnetic order, the pressure changes by +3.74 and −3.37 GPa, which is a bulk modulus of 178 GPa. Each 1% of volume changes a by 0.36% and c by 0.27%.", "The integral of the spin density's size, which is 0.06 μB per atom, changes by −12.10% when squeezed and by +10.07% when stretched, so d ln m/d ln V is 5.54. The net moment changes by −0.044 and +0.035 μB per formula unit.", "The remaining notes are on the crystal's structure and ground state.", "The crystal's relaxation moved far from the starting structure.", "The magnetic order is undecided, since the lowest states are too close to rank with confidence. DFT often gives a metal weak moments that the real one lacks, so this one's may not be real."]}, "run_times": {"this_property": ["r²SCAN relaxation in a fixed cell, 7 runs (8 atoms, 864 k-points, spin-polarised): from 9 s (1 step) to 27 s (3 steps) on 16 vCPUs, summing to 1.9 min."]}}